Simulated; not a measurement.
{"formula": "VZn13", "space_group": "C2/m", "property": "magnetic ground state among collinear orders", "method": {"name": "r²SCAN", "program": "dft", "known_error": "On metals of V to Ni other than oxides and halides in our tests, it told rightly whether a magnet has a net moment or is an antiferromagnet in 82 of 96, made strong magnets' net moments 14% too large on average, and gave moments to 13 of 22 that have no magnetic order. Its competing phases and elements may have used any of our builds. Put on one zero, their energies agreed within 0.13 meV per atom in nine of ten, but about one magnetic run in fifty ended in another state."}, "notes": ["The moments are spins alone, and a site's is that within a sphere whose radius is about 0.4 of its atom's shortest bond.", "Plain r²SCAN's moments in the antiferromagnetic metals that we tested were about right where the measured ones are large, but 1 to 2 μB too high where those are about 2 μB or less. Plain r²SCAN also gives moments, small or large, to many metals that have no magnetic order."], "caution": "Some of these results are doubtful; see the notes after them.", "values": {"magnetic_order": "antiferromagnetic", "kind_of_order_is_decided_in_this_method": true, "net_moment_μB_per_formula_unit": 0.0, "site_moments_μB": {"V": [1.32, -1.32]}, "list_of_orders": [{"order": "the ground state's order (spins opposed in all of the V–V pairs at 5.18 Å and none at 6.50 Å)", "energy_meV_per_magnetic_atom": -23}, {"order": "spins opposed in all of the V–V pairs at 5.18 Å and half at 6.50 Å (1.0 μB on V)", "energy_meV_per_magnetic_atom": -12.5}, {"order": "spins opposed in all of the V–V pairs at 5.18 Å and all at 6.50 Å (1.0 μB on V)", "energy_meV_per_magnetic_atom": -12.0}, {"order": "spins opposed in none of the V–V pairs at 5.18 Å and all at 6.50 Å (1.0 μB on V)", "energy_meV_per_magnetic_atom": -5.4}, {"order": "no moments", "energy_meV_per_magnetic_atom": 0}]}, "structure": {"cell": {"a": 10.489, "b": 7.715, "c": 5.197, "beta": 100.79}, "sites": [["V", "2a", 0, 0, 0], ["Zn", "2c", 0, 0, 0.5], ["Zn", "4i", 0.232, 0, 0.8818], ["Zn", "4i", 0.3809, 0, 0.5417], ["Zn", "8j", 0.0754, 0.287, 0.8072], ["Zn", "8j", 0.1739, 0.1872, 0.3026]], "relaxed_in": "r²SCAN", "starting_structure": "a calculated one from the Open Quantum Materials Database"}, "ground_state": {"method": "r²SCAN", "program": "dft", "energy_above_hull_meV_per_atom": 23}, "notes_on_the_results": {"notes": ["By their coarse meshes of k-points, the list's energies can be several meV off.", "Spins are opposed in all of the V–V pairs at 5.20 Å and in none at 6.51 Å. The spins form alternating (001) layers, 5.1 Å apart. Only some starts reach its moments, and DFT often gives such a metal moments that the real one lacks, so this one's may not be real.", "This is the lowest state found from nine collinear starts. The list's distances and energies, per V, are from rougher runs with fewer k-points, on the structure relaxed from parallel spins. With the two compared states relaxed and with the full k-points, this state lies 31 meV per V below the state without moments. The list leaves out further states, from −3.0 up."]}}